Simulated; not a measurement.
{"formula": "AgVO3·H2O", "space_group": "Pnma", "property": "point defect", "of": {"defect": "interstitial H"}, "method": {"name": "HSE06 supercell at one k-point, with the atoms held where r²SCAN+rVV10 left them after a search in PBEsol, and corrected for its size", "program": "VASP 6.6.1, with our DFT code for the band gap and the permittivities, and pydefect 0.10.1 for the correction"}, "notes": ["Charges from +1 to −1 were calculated, in a supercell of 128 atoms whose images lie 9.9 Å apart. There, at one mean-value k-point, away from Γ, VASP relaxed twelve defect structures with PBEsol, and then, with r²SCAN+rVV10, the best at each charge that the defect held. A relaxation stops, often at its first step in the second functional, once it is predicted to gain under 4 meV more in the first or 8 meV in the second, and that gain is counted. One that runs out of steps may have up to 50 meV left. The size correction (after Kumagai and Oba) uses a static permittivity taken as 6.3 to 14.6 by axis. In our DFT code's perturbation theory with r²SCAN a polar vibration is too near zero in frequency to fix the permittivity, and that vibration is taken as real and very soft.", "Only its likeliest places were calculated, so a lower one may have been missed. Only the nearest neighbours are listed, so longer bonds may be left out.", "In such a compound of V, HSE06's gap may be too wide as well as too narrow, and the levels' depths err with it.", "The remaining notes are on the crystal's structure and ground state.", "r²SCAN+rVV10 puts Cu's and Ag's filled d levels too high, so such a compound's gap is typically 0.8 to 1.5 eV too narrow, and can close."], "caution": "Some of these results are doubtful; see the notes after them.", "values": {"host_band_gap_eV": 3.33, "stable_charges": [1, 0], "transition_levels": [{"charges": "+1/0", "above_valence_band_eV": 1.75, "below_conduction_band_eV": 1.59}]}, "structure": {"cell": {"a": 6.565, "b": 3.69, "c": 15.382}, "sites": [["Ag", "4c", 0.0861, 0.25, 0.0941], ["V", "4c", 0.3804, 0.25, 0.9387], ["O", "4c", 0.0842, 0.25, 0.4685], ["O", "4c", 0.1243, 0.25, 0.9453], ["O", "4c", 0.1995, 0.25, 0.2282], ["O", "4c", 0.4513, 0.25, 0.8372], ["H", "8d", 0.1427, 0.0449, 0.2608]], "relaxed_in": "r²SCAN+rVV10", "starting_structure": "a measured one from the Crystallography Open Database"}, "ground_state": {"method": "r²SCAN+rVV10", "program": "our DFT code", "energy_above_hull_meV_per_atom": 57, "magnetic_order": "none"}, "notes_on_the_results": {"notes": ["VASP then ran HSE06 on two of the defect's structures and on the perfect cell, with the atoms held. Those are the states that were stable in r²SCAN or might become so, and the hybrid hasn't tested any other charge. The valence-band top is the perfect cell's highest level, moved by r²SCAN's step from its k-point to the true top, and the gap of 3.3 eV is HSE06's by our DFT code.", "As the Fermi level rises through the gap, the defect's charge goes from +1 to 0. (+1/0) lies 1.75 eV above the valence-band top and 1.59 eV below the conduction-band bottom. No negative state was found to be stable in the gap.", "Counting from the valence-band top, the study from r²SCAN+rVV10's energies, in the same gap, has (+1/0) at 2.11 eV.", "At a charge of +1, it has 1 O at 0.99 Å, and 2 H atoms have moved 1.4 to 1.5 Å away from it. At a charge of 0, with one unpaired electron and 85% of the atoms' spin on one V, it has 1 O at 0.98 Å, and 2 H atoms have moved 1.3 to 1.5 Å away from it.", "At a charge of +1, HSE06 leaves a force of 1.4 eV/Å, net of any in the perfect cell, on an atom, so that state might gain up to some tenths of an eV by relaxing.", "The remaining notes are on the crystal's structure and ground state.", "The crystal's relaxation moved far from the starting structure.", "Its volume ends 9% smaller and its cell's a ends 8% shorter than in the measured structure from which it began. The calculation leaves out thermal and zero-point expansion."], "on_the_method": {"known_error": "This sort of defect wasn't checked systematically, but donors' levels deeper than 0.1 eV were 0.3 eV from measured ones on average, and anion vacancies' 0.5 eV."}}, "run_times": {"this_property": ["Our DFT code, r²SCAN single point (32 atoms, 24 k-points): 12 s on 4 vCPUs (AMD EPYC).", "Our DFT code, r²SCAN single point (32 atoms, 108 k-points): 17 s on 16 vCPUs (AMD EPYC).", "Our DFT code, r²SCAN single point with band energies, 3 runs (32 atoms, 24 k-points): from 10 s (bands at 25 k-points) to 14 s (bands at 36 k-points) on 16 vCPUs (AMD EPYC), summing to 38 s.", "Our DFT code, HSE06 single point with band energies (32 atoms, 24 k-points, bands at 3 k-points): 2.7 min on 16 vCPUs (AMD EPYC).", "Our DFT code, r²SCAN single point with band energies (32 atoms, 64 k-points, bands at 4 k-points): 9 s on 16 vCPUs (AMD EPYC).", "Our DFT code, r²SCAN DFPT Γ-point phonons, permittivity and Born charges with their ground state (32 atoms, 40 k-points, further k-points of its own for the field's response): 76 s on 16 vCPUs (AMD EPYC).", "pydefect, finite-size charge corrections, 13 runs: 2 to 3 s each on 4 vCPUs (AMD EPYC), summing to 33 s.", "Its runs, timed or not, include those on the perfect crystal, and the semilocal search for the defect's structures."]}}